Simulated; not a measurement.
{"formula": "Rb2NaPuOF5", "space_group": "I4mm", "property": "band gap", "method": {"name": "HSE06, without phonons or spin–orbit coupling", "program": "dft", "known_error": "We have no test on such magnets, and in our tests on four magnetic dioxides of actinides HSE06 missed the measured gap by 0.3 eV on average."}, "notes": ["Spin–orbit coupling, which is left out, splits a partly filled f shell, and may change this gap markedly.", "Coordinates of k are in the reciprocal axes of the conventional cell.", "The remaining notes are on the crystal's structure and ground state.", "A partly filled 5f shell has several states in r²SCAN, and a calculation can end in one that is up to 0.1 eV per atom above the lowest, with another gap and another ranking of the magnetic orders.", "r²SCAN puts the filled 5f levels of plutonium too high and the empty ones too low, so the real gap may be much wider than r²SCAN's, as it was by 1.5 to 2 eV in our tests of three dioxides.", "r²SCAN can choose the wrong magnetic order, or give one to a crystal that really has none."], "caution": "The crystal's structure or ground state is in some doubt; see the notes after the results.", "values": {"band_gap_eV": 3.67, "gap_type": "direct", "valence_top_at": "zone-boundary point k = (0.5, 0, 0.5)", "conduction_bottom_at": "zone-boundary point k = (0.5, 0, 0.5)", "least_direct_gap_eV": 3.67, "band_gap_with_spin_orbit_eV": null}, "structure": {"cell": {"a": 6.358, "c": 8.819}, "sites": [["Rb", "4b", 0, 0.5, 0], ["Na", "2a", 0, 0, 0.2404], ["Pu", "2a", 0, 0, 0.7583], ["O", "2a", 0, 0, 0.9773], ["F", "2a", 0, 0, 0.5053], ["F", "8c", 0.2509, 0.2509, 0.2473]], "relaxed_in": "r²SCAN", "starting_structure": "a calculated one from the Open Quantum Materials Database"}, "ground_state": {"method": "r²SCAN", "program": "dft", "energy_above_hull_meV_per_atom": 62, "band_gap_eV": 1.59, "band_gap_with_spin_orbit_eV": 1.37, "magnetic_order": "ferromagnetic", "kind_of_order_is_decided_in_this_method": false}, "notes_on_the_results": {"notes": ["Both edges belong to the majority spin.", "The valence bands are as high at Γ, to within 0.01 eV.", "HSE06 with spin–orbit coupling isn't set up here for magnets. The change that the coupling makes in r²SCAN would leave a gap of 3.46 eV, but what it does to this partly filled shell there needn't hold in HSE06.", "The remaining notes are on the crystal's structure and ground state.", "The ground state's moments on plutonium are the spins alone, without the orbital moments that spin–orbit coupling brings. The real moments on plutonium, and their order, may be quite different, or they may vanish.", "The magnetic order is undecided, since the lowest states are too close to rank with confidence.", "A distortion to a lower symmetry strains the crystal by up to 1.4% and shifts atoms by up to 0.07 Å, which is averaged out in the structure that is given.", "A run with spin–orbit coupling can settle in several states, so it was started both afresh and from the saved density of a run without the coupling. The start from the density gives the values with the coupling, since it ended 80 meV per Pu atom below the fresh start, which had a gap of 1.34 eV. These starts can't rule out a still lower state. Each run that read the density was on the DFT code, and its time includes a repeat of the run that saved it."]}, "run_times": {"this_property": ["HSE06 single point with band energies, 2 runs (10 atoms, 48 k-points, bands at 6 k-points, spin-polarised): 1.9 min each on 16 vCPUs (AMD EPYC).", "PBEsol+U single point, 2 runs (10 atoms, 16 k-points, spin-polarised): 5 s each on 4 vCPUs (AMD EPYC).", "PBEsol+U search for the lowest filling of the orbitals (10 atoms, 16 k-points, spin-polarised, light settings): 14 s on 4 vCPUs (AMD EPYC).", "Together these used 63 vCPU-minutes."]}}